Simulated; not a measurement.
{"formula": "K2Cd2(SO4)3", "space_group": "P2_12_12_1", "property": "refractive index and optical absorption", "method": {"name": "r²SCAN by independent particles, moved to HSE06's gap, without excitons, local fields, phonons or spin–orbit coupling", "program": "dft", "known_error": "In our tests on 54 crystals with direct gaps over 1.2 eV, it missed the refractive index measured below the gap by 3% on average, while Abbe numbers were about a quarter too high, and absorption near the edge was often only half the measured."}, "notes": ["The remaining notes are on the crystal's structure and ground state.", "The gap in r²SCAN is typically 20 to 30% too narrow, by our tests."], "values": {"refractive_index_at_long_wavelengths": 1.61, "electronic_permittivity": 2.59, "refractive_index_at_589_nm": 1.62, "birefringence_at_long_wavelengths": 0.002, "birefringence_at_589_nm": 0.002, "abbe_number": 72, "onset_of_direct_absorption_at_1_per_μm_eV": 6.69, "onset_above_band_gap_eV": 0.78, "onset_of_direct_absorption_at_10_per_μm_eV": 7.54, "direct_absorption_at_589_nm_per_μm": 0, "efficiency_of_an_ideal_solar_cell_0.5_μm_thick_by_direct_absorption_percent": 0.0}, "structure": {"cell": {"a": 10.165, "b": 10.211, "c": 10.307}, "sites": [["K", "4a", 0.0623, 0.0328, 0.0608], ["K", "4a", 0.1939, 0.33, 0.6853], ["Cd", "4a", 0.0723, 0.8959, 0.4096], ["Cd", "4a", 0.1686, 0.6967, 0.841], ["S", "4a", 0.0269, 0.2112, 0.3713], ["S", "4a", 0.132, 1.0006, 0.7147], ["S", "4a", 0.2504, 0.3871, 0.0055], ["O", "4a", 0.0136, 0.5793, 0.1758], ["O", "4a", 0.0308, 0.0981, 0.6826], ["O", "4a", 0.0385, 0.3024, 0.261], ["O", "4a", 0.074, 0.7615, 0.0382], ["O", "4a", 0.0761, 0.9009, 0.8043], ["O", "4a", 0.1177, 0.3301, 0.9882], ["O", "4a", 0.1571, 0.2015, 0.4357], ["O", "4a", 0.1553, 0.6902, 0.4269], ["O", "4a", 0.1798, 0.9336, 0.5957], ["O", "4a", 0.2078, 0.6092, 0.6428], ["O", "4a", 0.2447, 0.0683, 0.7758], ["O", "4a", 0.2449, 0.4764, 0.4565]], "relaxed_in": "r²SCAN", "starting_structure": "a measured one from the Crystallography Open Database"}, "ground_state": {"method": "r²SCAN", "program": "dft", "energy_above_hull_meV_per_atom": 0, "magnetic_order": "none"}, "notes_on_the_results": {"notes": ["Every transition is moved up by 1.23 eV, which makes the least direct gap 5.90 eV, as in HSE06. That is also its band gap.", "The transition across r²SCAN's least direct gap, at Γ, is forbidden or nearly so: its Kane energy 2|p|²/m is under 0.01 eV. The first transition at that point whose mean Kane energy is 1 eV or more lies 1.88 eV higher.", "Direct absorption that is under 1 per μm, but can still matter in a thick piece, begins at the least direct gap of 5.90 eV.", "Some polarisation reaches 1 per μm at 6.60 eV, and at 6.79 eV all of them do, a spread of 0.18 eV. By axis, it is first reached at 6.79 eV along a, 6.67 eV along b and 6.60 eV along c.", "Up to 13 eV, the mean ε₂, smoothed by 0.1 eV, has peaks of 1.3 at 7.9 eV and 3.1 at 11.4 eV.", "The onsets share the error of HSE06's gap. In our tests on crystals other than halides to which it gave 4 to 6 eV, HSE06 missed 14 measured band gaps by 0.4 eV on average, nearly always too narrow, and 28 edges of absorption by as much, either way."]}, "run_times": {"this_property": ["HSE06 single point with band energies (76 atoms, 4 k-points, bands at 4 k-points): 86 s on 32 vCPUs (Intel Xeon).", "r²SCAN single point with independent-particle optics (76 atoms, 3×3×3 k-mesh, 523 bands, k·p interpolation between the k-points): 5.2 min on 16 vCPUs (Intel Xeon).", "r²SCAN single point with independent-particle optics (76 atoms, 3×3×3 k-mesh, 1 k-point for the optics, 142 empty bands): 1.8 min on 16 vCPUs (Intel Xeon).", "Together these used 2.6 vCPU-hours."]}}